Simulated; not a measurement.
{"formula": "Ti2CoNiRh2Al2", "space_group": "P-4m2", "property": "orbital make-up of the electronic states", "method": {"name": "r²SCAN, with Löwdin's projections of the states", "program": "our DFT code", "known_error": "In our tests on 61 crystals, our DFT code and VASP agreed within 0.05 eV on a centre and 1 point on a share nine times in ten, but another choice of orbitals often changes a share by 10 to 60% of itself, and typically moves a centre by 0.1 eV, or by 0.3 for an early metal's d and 0.7 for a metal's p."}, "notes": ["Our DFT code projects the states on free atoms' orbitals, made orthogonal by Löwdin's method, and our own script averages over energy, so counts and shares are approximate.", "A shell's centre is the mean energy of the middle 80% of its filled states, over all its element's atoms, and its marks are the means around their 10% and 90% points. Its count includes its share of the bonds, so a formally empty shell has one too.", "Energies are from the Fermi level, and states are counted down to −12 eV, or −17 for Ti 3d and Al 3p. A shell may have gaps between its marks, so its centre is a mean and needn't be a level. Weight in a distant band can pull a mark far out, and the centre too.", "Densities of states are of both spins, and are converged to about 5%, except beside narrow peaks and in dips. Those at the Fermi level are averaged over about 0.1 eV, so beside a steep edge they take in its tail.", "The rest of the states lies in shells that aren't named, such as most elements' outer s, or in no orbital, as between the atoms. Most metals' empty p shells aren't projected on, so their neighbours' counts and shares take in part of that weight.", "The remaining notes are on the crystal's structure and ground state.", "r²SCAN puts the magnetic metals Cr, Fe and Co too low in energy beside many of their compounds, so one that has been made can seem unstable, most of all where that element is among its competing phases.", "r²SCAN can give a metal moments that are too large, or that the real one lacks, and can choose the wrong order."], "values": {"filled_shells": {"Ti 3d": {"electrons_per_atom": 2.8, "centre_eV": -2.75, "lower_mark_eV": -5.3, "upper_mark_eV": -0.7}, "Co 3d": {"electrons_per_atom": 7.8, "centre_eV": -2.44, "lower_mark_eV": -4.2, "upper_mark_eV": -1.3}, "Ni 3d": {"electrons_per_atom": 8.9, "centre_eV": -2.32, "lower_mark_eV": -3.8, "upper_mark_eV": -1.1}, "Rh 4d": {"electrons_per_atom": 8.4, "centre_eV": -3.55, "lower_mark_eV": -5.1, "upper_mark_eV": -1.8}, "Al 3p": {"electrons_per_atom": 2.5, "centre_eV": -3.68, "lower_mark_eV": -6.1, "upper_mark_eV": -1.0}}, "states_at_the_fermi_level_per_eV_per_atom": 0.53, "mean_states_per_eV_per_atom_in_ranges_from_the_fermi_level": {"−1.5 to 0 eV": 0.54, "−0.3 to 0 eV": 0.52, "0 to 0.3 eV": 0.58, "0 to 1.5 eV": 0.8}, "shares_at_the_fermi_level_percent": {"Ti 3d": 31, "Rh 4d": 20, "Ni 3d": 20, "Al 3p": 14, "Co 3d": 7, "the rest": 8}, "states_at_the_fermi_level_per_eV_per_atom_of_its_element": {"Ti 3d": 0.66, "Co 3d": 0.28, "Ni 3d": 0.84, "Rh 4d": 0.44, "Al 3p": 0.3}}, "structure": {"cell": {"a": 4.227, "c": 5.977}, "sites": [["Ti", "2g", 0, 0.5, 0.2488], ["Co", "1a", 0, 0, 0], ["Ni", "1c", 0.5, 0.5, 0.5], ["Rh", "1b", 0.5, 0.5, 0], ["Rh", "1d", 0, 0, 0.5], ["Al", "2g", 0, 0.5, 0.7501]], "relaxed_in": "r²SCAN", "starting_structure": "a calculated one from the Open Quantum Materials Database"}, "ground_state": {"method": "r²SCAN", "program": "our DFT code", "energy_above_hull_meV_per_atom": 18, "magnetic_order": "antiferromagnetic"}, "notes_on_the_results": {"notes": ["Within 1.5 eV of the Fermi level the density of states, per eV and atom and averaged over about 0.1 eV, is highest (1.65) at the upper end of that range. Within 1.5 eV of the Fermi level it is lowest (0.13) at −0.95 eV."]}, "run_times": {"this_property": ["Our DFT code, r²SCAN single point with density of states (16 atoms, 6×6×6 k-mesh, 11×11×11 k-mesh for the density of states, spin-polarised): 1.9 min on 16 vCPUs (AMD EPYC)."]}}